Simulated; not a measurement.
{"formula": "Ca2Ni4ZnGa3", "space_group": "P-4m2", "property": "magnetic ground state among collinear orders", "method": {"name": "r²SCAN", "program": "dft", "known_error": "On metals of V to Ni other than oxides and halides in our tests, it told rightly whether a magnet has a net moment or is an antiferromagnet in 82 of 96, made strong magnets' net moments 14% too large on average, and gave moments to 13 of 22 that have no magnetic order. Its competing phases and elements may have used any of our builds. Put on one zero, their energies agreed within 0.13 meV per atom in nine of ten, but about one magnetic run in fifty ended in another state."}, "notes": ["The moments are spins alone, and a site's is that within a sphere whose radius is about 0.4 of its atom's shortest bond.", "A label such as Ni1 counts that element's sites, in the structure's order.", "The polarisation is averaged over about 0.1 eV.", "Moments that are too large can reverse the polarisation's sign, as they do in iron.", "In our tests r²SCAN made most magnetic metals' net moments too large, a few by over half. A weak moment can be several times too large, and even a large one may not be real."], "caution": "Some of these results are doubtful; see the notes after them.", "structure": {"cell": {"a": 4.1, "c": 9.723}, "sites": [["Ca", "2g", 0, 0.5, 0.2467], ["Ni", "1a", 0, 0, 0], ["Ni", "1b", 0.5, 0.5, 0], ["Ni", "2g", 0, 0.5, 0.6321], ["Zn", "1c", 0.5, 0.5, 0.5], ["Ga", "1d", 0, 0, 0.5], ["Ga", "2g", 0, 0.5, 0.8761]], "relaxed_in": "r²SCAN", "starting_structure": "a calculated one from the Alexandria database"}, "values": {"magnetic_order": "ferromagnetic", "kind_of_order_is_decided_in_this_method": false, "net_moment_μB_per_formula_unit": 0.56, "magnetisation_T": 0.04, "site_moments_μB": {"Ni1": 0.27, "Ni2": 0.27}, "spin_polarisation_at_fermi_level_percent": 2, "list_of_orders": [{"order": "spins opposed in all of the Ni1–Ni1 pairs at 9.72 Å", "energy_meV_per_magnetic_atom": -0.3}, {"order": "parallel spins", "energy_meV_per_magnetic_atom": 0}, {"order": "no moments", "energy_meV_per_magnetic_atom": 0.7}]}, "ground_state": {"method": "r²SCAN", "program": "dft", "energy_above_hull_meV_per_atom": 62}, "notes_on_the_results": {"notes": ["By their coarse meshes of k-points, the list's energies can be several meV off.", "The magnetic order is undecided, since the lowest states are too close to rank with confidence. One of them has opposed spins and no net moment, and the values are for another. DFT often gives a metal weak moments that the real one lacks, so this one's may not be real.", "This is the lowest state found from 11 collinear starts. The list's distances and energies, per magnetic atom, are from rougher runs with fewer k-points, on the structure relaxed from parallel spins. With the full k-points, and relaxed only where that promised a gain, the best other state lies 0.1 meV per magnetic atom higher. The atoms that count as magnetic here are half of the Ni."]}}